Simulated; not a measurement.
{"formula": "Zr3Rh4Zn", "space_group": "R-3m", "property": "orbital make-up of the electronic states", "method": {"name": "r²SCAN, with Löwdin's projections of the states", "program": "our DFT code", "known_error": "In our tests on 61 crystals, our DFT code and VASP agreed within 0.05 eV on a centre and 1 point on a share nine times in ten, but another choice of orbitals often changes a share by 10 to 60% of itself, and typically moves a centre by 0.1 eV, or by 0.3 for an early metal's d and 0.7 for a metal's p."}, "notes": ["Our DFT code projects the states on free atoms' orbitals, made orthogonal by Löwdin's method, and our own script averages over energy, so counts and shares are approximate.", "A shell's centre is the mean energy of the middle 80% of its filled states, over all its element's atoms, and its marks are the means around their 10% and 90% points. Its count includes its share of the bonds, so a formally empty shell has one too.", "In our tests against measurement (in arXiv:1505.05245 and arXiv:2007.11150), r²SCAN put the d states of Zn and Cd 1.6 to 3.2 eV too high.", "Energies are from the Fermi level, and states are counted down to −12 eV, or −17 for Zr 4d and Zn 3d. A shell may have gaps between its marks, so its centre is a mean and needn't be a level. Weight in a distant band can pull a mark far out, and the centre too.", "Densities of states are of both spins, and are converged to about 5%, except beside narrow peaks and in dips. Those at the Fermi level are averaged over about 0.1 eV, so beside a steep edge they take in its tail.", "The rest of the states lies in shells that aren't named, such as most elements' outer s, or in no orbital, as between the atoms. Most metals' empty p shells aren't projected on, so their neighbours' counts and shares take in part of that weight."], "structure": {"cell": {"a": 4.549, "c": 22.347}, "sites": [["Zr", "3a", 0, 0, 0], ["Zr", "6c", 0, 0, 0.2423], ["Rh", "6c", 0, 0, 0.1207], ["Rh", "6c", 0, 0, 0.3727], ["Zn", "3b", 0, 0, 0.5]], "relaxed_in": "r²SCAN", "starting_structure": "a calculated one from the Alexandria database"}, "values": {"filled_shells": {"Zr 4d": {"electrons_per_atom": 2.9, "centre_eV": -3.31, "lower_mark_eV": -5.0, "upper_mark_eV": -0.8}, "Rh 4d": {"electrons_per_atom": 8.4, "centre_eV": -3.23, "lower_mark_eV": -4.7, "upper_mark_eV": -1.7}, "Zn 3d": {"electrons_per_atom": 10.0, "centre_eV": -7.45, "lower_mark_eV": -7.5, "upper_mark_eV": -7.3}}, "states_at_the_fermi_level_per_eV_per_atom": 0.8, "mean_states_per_eV_per_atom_in_ranges_from_the_fermi_level": {"−1.5 to 0 eV": 0.39, "−0.3 to 0 eV": 0.64, "0 to 0.3 eV": 0.83, "0 to 1.5 eV": 0.85}, "shares_at_the_fermi_level_percent": {"Rh 4d": 47, "Zr 4d": 32, "the rest": 21}, "states_at_the_fermi_level_per_eV_per_atom_of_its_element": {"Zr 4d": 0.67, "Rh 4d": 0.75, "Zn 3d": 0.008}}, "ground_state": {"method": "r²SCAN", "program": "our DFT code", "energy_above_hull_meV_per_atom": 55, "magnetic_order": "none"}, "notes_on_the_results": {"notes": ["Within 1.5 eV of the Fermi level the density of states, per eV and atom and averaged over about 0.1 eV, is highest (1.04) at +0.40 eV. It stays above half of that from −0.23 to +1.38 eV. Within 1.5 eV of the Fermi level it is lowest (0.21) at −0.65 eV."]}, "run_times": {"this_property": ["Our DFT code, r²SCAN single point with density of states (8 atoms, 9×9×9 k-mesh, 17×17×17 k-mesh for the density of states): 19 s on 16 vCPUs (AMD EPYC)."]}}